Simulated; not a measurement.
{"series": "on bare TiN(100): ZnEt₂ loses one Et after another, the first as it arrives from the gas", "what_changes": "the number of ligands already lost", "about": "These values are gathered from the members' own records, and the series may have further members that aren't given here. A pair of members is compared in the methods that have both. The methods disagree on it if two put it in opposite orders, each by more than any stated margin, and it's otherwise too close to tell if one is within that margin. Signs are counted likewise. A percentage is null where the mean size is within the margin. Agreement between methods doesn't show that they're right.", "quantities": [{"quantity": "the barrier from the lowest earlier minimum on the surface to the saddle, in eV", "methods_and_checks": [{"for": ["0"], "about": "Plane-wave PAW DFT on slabs in the DFT code, with no zero-point terms. A learned potential proposed the structures, r²SCAN+rVV10 converged them, and any other method is a single point on those. This sort of step missed our check against measurements. Against 10 barriers from the gas to the dissociation of H₂, CH₄ and NH₃ on elemental metals, derived from experiments, r²SCAN+rVV10 was off by 0.34 eV on average (55% of their mean size), and too low in 9. Of 24 differences over 0.3 eV between those cases, r²SCAN+rVV10 had the right sign in 24, and was off by 0.26 eV (35%) on average. Most of the references are for a rigid face, where ours relaxes. That of H₂ on Ru is on the way in from the gas, where ours is a later saddle. No precursor was checked. RPBE has no dispersion term, so can put a state that dispersion binds, as it does a large adsorbed molecule, far too high. The methods' agreement is therefore also counted without it."}, {"for": ["1"], "about": "Plane-wave PAW DFT on slabs in the DFT code, with no zero-point terms. A learned potential proposed the structures, r²SCAN+rVV10 converged them, and any other method is a single point on those. This sort of step hasn't been checked against measurements. Where 17 of our saddles' energies from the gas were set against experiments, mostly for small molecules on silicon and metals, r²SCAN+rVV10 was off by 0.38 eV on average (70% of their mean size), and too low in 16. On the same structures the error was 0.30 eV (55%) in rev-vdW-DF2, 0.28 eV (51%) in RPBE. RPBE has no dispersion term, so can put a state that dispersion binds, as it does a large adsorbed molecule, far too high. The methods' agreement is therefore also counted without it."}], "members": [{"member": "0", "r²SCAN+rVV10": 0.67, "rev-vdW-DF2": 0.74, "RPBE": 1.1}, {"member": "1", "r²SCAN+rVV10": 0.09, "rev-vdW-DF2": 0.03, "RPBE": 0.09}], "agreement": {"margin": 0.03, "all methods but RPBE": {"on_each_member's_sign": {"agree": 1, "disagree": 0, "too_close_to_tell": 1}, "on_each_pair's_order": {"agree": 1, "disagree": 0}}, "all methods": {"on_each_member's_sign": {"agree": 1, "disagree": 0, "too_close_to_tell": 1}, "on_each_pair's_order": {"agree": 1, "disagree": 0}}, "rev-vdW-DF2 against r²SCAN+rVV10": {"on_each_member's_sign": {"agree": 1, "disagree": 0, "too_close_to_tell": 1}, "on_each_pair's_order": {"agree": 1, "disagree": 0}, "mean_difference": 0.005, "mean_absolute_difference_as_percent_of_the_mean_size": 17.1, "mean_absolute_difference_in_changes_between_members_as_percent_of_their_mean_size": 22.4}, "RPBE against r²SCAN+rVV10": {"on_each_member's_sign": {"agree": 2, "disagree": 0}, "on_each_pair's_order": {"agree": 1, "disagree": 0}, "mean_difference": 0.215, "mean_absolute_difference_as_percent_of_the_mean_size": 56.6, "mean_absolute_difference_in_changes_between_members_as_percent_of_their_mean_size": 74.1}}}, {"quantity": "the largest rise on the whole way from the reactants to the products, any desorption included, in eV", "methods_and_checks": [{"for": ["0"], "about": "Plane-wave PAW DFT on slabs in the DFT code, with no zero-point terms. A learned potential proposed the structures, r²SCAN+rVV10 converged them, and any other method is a single point on those. This sort of step missed our check against measurements. Against 10 barriers from the gas to the dissociation of H₂, CH₄ and NH₃ on elemental metals, derived from experiments, r²SCAN+rVV10 was off by 0.34 eV on average (55% of their mean size), and too low in 9. Of 24 differences over 0.3 eV between those cases, r²SCAN+rVV10 had the right sign in 24, and was off by 0.26 eV (35%) on average. Most of the references are for a rigid face, where ours relaxes. That of H₂ on Ru is on the way in from the gas, where ours is a later saddle. No precursor was checked. RPBE has no dispersion term, so can put a state that dispersion binds, as it does a large adsorbed molecule, far too high. The methods' agreement is therefore also counted without it."}, {"for": ["1"], "about": "Plane-wave PAW DFT on slabs in the DFT code, with no zero-point terms. A learned potential proposed the structures, r²SCAN+rVV10 converged them, and any other method is a single point on those. This sort of step hasn't been checked against measurements. Where 17 of our saddles' energies from the gas were set against experiments, mostly for small molecules on silicon and metals, r²SCAN+rVV10 was off by 0.38 eV on average (70% of their mean size), and too low in 16. On the same structures the error was 0.30 eV (55%) in rev-vdW-DF2, 0.28 eV (51%) in RPBE. RPBE has no dispersion term, so can put a state that dispersion binds, as it does a large adsorbed molecule, far too high. The methods' agreement is therefore also counted without it."}], "members": [{"member": "0", "r²SCAN+rVV10": 0.67, "rev-vdW-DF2": 0.74, "RPBE": 1.44}, {"member": "1", "r²SCAN+rVV10": 0.09, "rev-vdW-DF2": 0.03, "RPBE": 0.09}], "agreement": {"margin": 0.03, "all methods but RPBE": {"on_each_member's_sign": {"agree": 1, "disagree": 0, "too_close_to_tell": 1}, "on_each_pair's_order": {"agree": 1, "disagree": 0}}, "all methods": {"on_each_member's_sign": {"agree": 1, "disagree": 0, "too_close_to_tell": 1}, "on_each_pair's_order": {"agree": 1, "disagree": 0}}, "rev-vdW-DF2 against r²SCAN+rVV10": {"on_each_member's_sign": {"agree": 1, "disagree": 0, "too_close_to_tell": 1}, "on_each_pair's_order": {"agree": 1, "disagree": 0}, "mean_difference": 0.005, "mean_absolute_difference_as_percent_of_the_mean_size": 17.1, "mean_absolute_difference_in_changes_between_members_as_percent_of_their_mean_size": 22.4}, "RPBE against r²SCAN+rVV10": {"on_each_member's_sign": {"agree": 2, "disagree": 0}, "on_each_pair's_order": {"agree": 1, "disagree": 0}, "mean_difference": 0.385, "mean_absolute_difference_as_percent_of_the_mean_size": 101.3, "mean_absolute_difference_in_changes_between_members_as_percent_of_their_mean_size": 132.8}}}, {"quantity": "the reaction energy, in eV", "methods_and_checks": [{"for": ["0"], "about": "Plane-wave PAW DFT on slabs in the DFT code, with no zero-point terms. A learned potential proposed the structures, r²SCAN+rVV10 converged them, and any other method is a single point on those. This sort of step missed our check against measurements. Against 10 barriers from the gas to the dissociation of H₂, CH₄ and NH₃ on elemental metals, derived from experiments, r²SCAN+rVV10 was off by 0.34 eV on average (55% of their mean size), and too low in 9. Of 24 differences over 0.3 eV between those cases, r²SCAN+rVV10 had the right sign in 24, and was off by 0.26 eV (35%) on average. Most of the references are for a rigid face, where ours relaxes. That of H₂ on Ru is on the way in from the gas, where ours is a later saddle. No precursor was checked. RPBE has no dispersion term, so can put a state that dispersion binds, as it does a large adsorbed molecule, far too high. The methods' agreement is therefore also counted without it."}, {"for": ["1"], "about": "Plane-wave PAW DFT on slabs in the DFT code, with no zero-point terms. A learned potential proposed the structures, r²SCAN+rVV10 converged them, and any other method is a single point on those. This sort of step hasn't been checked against measurements. Where 17 of our saddles' energies from the gas were set against experiments, mostly for small molecules on silicon and metals, r²SCAN+rVV10 was off by 0.38 eV on average (70% of their mean size), and too low in 16. On the same structures the error was 0.30 eV (55%) in rev-vdW-DF2, 0.28 eV (51%) in RPBE. RPBE has no dispersion term, so can put a state that dispersion binds, as it does a large adsorbed molecule, far too high. The methods' agreement is therefore also counted without it."}], "members": [{"member": "0", "rev-vdW-DF2": -0.33, "RPBE": 1.14}, {"member": "1", "r²SCAN+rVV10": 0.03, "rev-vdW-DF2": -0.16, "RPBE": -0.17}]}]}